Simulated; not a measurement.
{"material": "amorphous Si₂₁Te₄₉Se₃₀", "nominal_atomic_percent": {"Se": 30.0, "Si": 21.0, "Te": 49.0}, "how_its_cells_were_made": "A learned potential (a NEP) cooled 6 melts of about 100 atoms (starting temperature 1200 K) at 0.7 K/ps, under 0.3 GPa, and another, PET-MAD, annealed them. VASP, in r²SCAN+rVV10 without spin, then relaxed each glass's atoms and volume at 0 K. The melts were cooled under a load, which was chosen to bring six trial glasses near their measured densities. So fast a quench leaves more disorder than a real glass has, and the composition may really crystallise or unmix.", "cells": 6, "density": {"method": "The volume that VASP's r²SCAN+rVV10 gave after the learned potential's quench.", "known_error": "It was about 4% under the measured density in 32 chalcogenide glasses and films.", "g_per_cm3": 4.48}, "thermal_conductivity": {"method": "Calculated by the harmonic theory of Allen and Feldman, in r²SCAN+rVV10 without spin, by our plane-wave PAW DFT code. That relaxed each cell's atoms again at its volume, to 0.003 eV/Å, and found its force constants by perturbation theory, at 300 eV and Γ. They were interpolated to 4×4×4 wavevectors, with the long-ranged forces of the Born charges. Those forces are left out in cells 2, 3, 4, 5 and 6, where the filled and empty levels at that k-point, which may be a defect's, lie within 0.5 eV, and the levels there are smeared by 0.05 eV. A mode's diffusivity sums its couplings to the others by the heat flux, and we gave that sum's delta function a Gaussian's standard deviation of 0.34 to 0.35 meV, which is four spacings of the lower half of the modes. The modes have Bose–Einstein statistics, and the structure is frozen at every temperature. Anharmonicity, the long free paths of sound waves, any electrons' heat and a film's interfaces are left out.", "known_error": "It usually reads low, and it failed its check on changes. For about 35 chalcogenide glasses and films at room temperature, it gave a median of about 0.75 of the measured value, and 0.6 to 1.15 for eight in ten. Most bulk selenides read about 0.7, as did Ge₂Sb₂Te₅, the best-measured film, while one laboratory's films and two Te-rich glasses mostly read high. It followed the changes among bulk Ge–Ga–Se glasses, but among like tellurides it did worse than assuming none. Other temperatures are unchecked, and many such glasses soften or crystallise below 600 K.", "numerical_tests": "In tests on about ten chalcogenide cells, another k-point moved the value at 300 K by up to 4%, and the recommended 500 eV by about 1% at most. Leaving out the Born charges' forces lowered it by 2 to 6%. VASP's force constants, with our own sum, gave 7% more in one cell. Twice the atoms moved GeSe₂'s by −1 ± 3%.", "cautions": ["Some of these results are doubtful; see the notes after them."], "at_300_k_w_per_m_k": 0.117, "its_standard_error_over_the_cells": 0.002, "by_cell_at_300_k_w_per_m_k": {"1": 0.124, "2": 0.11, "3": 0.115, "4": 0.124, "5": 0.115, "6": 0.112}, "thermal_diffusivity_at_300_k_mm2_per_s": 0.103, "by_temperature_w_per_m_k": {"100 K": 0.107, "150 K": 0.112, "200 K": 0.115, "250 K": 0.116, "300 K": 0.117, "400 K": 0.118, "500 K": 0.118, "600 K": 0.118}, "notes_on_the_results": {"cautions": ["In cells 2 and 5, some interpolated modes away from Γ are imaginary, and are left out."]}}, "minimum_thermal_conductivity": {"method": "Cahill and Pohl's formula, for comparison, with the speeds of sound from Voigt's averages of VASP's r²SCAN+rVV10 elastic constants. For those a learned potential proposed how the ions follow a strain.", "known_error": "It reads high. For about 35 chalcogenides, the value at 300 K was a median 1.3 times the measured one, and 1.1 to 2.1 for eight in ten. Such cells' Young's moduli average about 14% under the measured ones, so the speeds are probably a little low.", "longitudinal_and_transverse_speeds_km_per_s": [2.11, 1.13], "at_300_k_w_per_m_k": 0.23, "at_high_temperature_w_per_m_k": 0.23}, "thermodynamics": {"method": "Our harmonic sums over the same r²SCAN+rVV10 modes of our DFT code, at constant volume.", "known_error": "They weren't checked against measurements. They leave out anharmonicity, expansion, the glass transition and the configurational entropy.", "heat_capacity_j_per_g_k": {"100 K": 0.185, "150 K": 0.216, "200 K": 0.234, "250 K": 0.245, "300 K": 0.252, "400 K": 0.259, "500 K": 0.263, "600 K": 0.265}, "vibrational_entropy_at_300_k_j_per_k_and_mole_of_atoms": 42.5, "zero_point_energy_mev_per_atom": 29.2}, "vibrations": {"method": "Our sums over the same harmonic r²SCAN+rVV10 modes and Allen–Feldman diffusivities of our DFT code, with the cells pooled. A participation ratio is 1 where all atoms share a mode's energy equally.", "known_error": "They weren't checked against measurements. In four cells of various glasses, VASP's wavenumbers agreed within about 5 cm⁻¹ (root mean square). So small a cell describes the lowest band poorly, and overstates a localised mode's participation ratio.", "columns": ["per cent of the modes", "their mean diffusivity in mm²/s", "per cent of the conductivity at 300 K", "their mean participation ratio at Γ", "per cent of the infrared intensity at Γ, by the Born charges of cell 1"], "by_wavenumber_per_cm": {"0 to 50": [20.7, 0.26, 56.0, 0.37, 2.8], "50 to 100": [27.2, 0.117, 32.9, 0.36, 6.9], "100 to 150": [14.2, 0.042, 6.0, 0.2, 5.7], "150 to 200": [13.3, 0.013, 1.7, 0.09, 3.1], "200 to 250": [3.5, 0.004, 0.1, 0.05, 0.8], "250 to 300": [0.3, 0.0, 0.0, 0.04, 0.0], "300 to 350": [4.4, 0.008, 0.3, 0.04, 20.3], "350 to 400": [7.3, 0.031, 1.8, 0.08, 38.9], "400 to 450": [5.8, 0.022, 1.0, 0.09, 17.3], "450 to 500": [3.1, 0.014, 0.3, 0.06, 4.2], "500 to 550": [0.1, 0.0, 0.0, 0.02, 0.0]}}, "run_times": ["r²SCAN+rVV10 relaxation, perturbation theory with a field and Allen–Feldman sums in our DFT code (100 atoms): 1,082 s on 16 vCPUs (AMD EPYC).", "r²SCAN+rVV10 relaxation, perturbation theory and Allen–Feldman sums in our DFT code, 5 runs (100 atoms): 1,117 to 3,216 s each on 16 vCPUs (AMD EPYC)."]}